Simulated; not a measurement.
{"formula": "Cr3C2", "space_group": "Pnma", "property": "phonon spectrum", "method": {"name": "harmonic phonons by finite displacements in r²SCAN", "program": "The DFT code for the forces and phonopy 4.13 for the interpolation, with our own scripts for the force constants and sums", "known_error": "In our tests on crystals that r²SCAN makes magnetic metals, the highest optical frequency at Γ, without any longitudinal shift, was typically 4% from the measured one and at worst 19% (12 crystals), but it gave a stable ferromagnet (hcp Co) a large imaginary mode in two programs."}, "notes": ["Those differ slightly, which adds to the error of any difference between the runs, and can by itself fail a check.", "The force constants are from frozen waves at 12 distinct wavevectors, on a superlattice that is at least 11 Å across.", "The electrons are smeared by 0.15 eV, which weakens any anomaly that comes from the Fermi surface.", "The sums over the modes are given whether or not the crystal survives to each temperature, and leave out anharmonicity, thermal expansion, the electrons' part and the spins' part.", "The k-points can move a metal's low modes far: in our tests a denser mesh raised one by half in one metal, and made a large imaginary one real in another.", "An instability that the Fermi surface causes between the calculated wavevectors could be missed, as could a weak one to a uniform strain.", "The Debye temperature is that of a Debye spectrum with the same mean frequency, and can lie far from the usual one, which rests on the sound waves.", "The dispersion's lines are in the reciprocal axes of the conventional cell, and run from Γ up to the wave that doubles the primitive cell. A point with * is interpolated, which is least sure for the lowest branches, and can make a real mode imaginary.", "Wavevectors q are in the reciprocal axes of the conventional cell.", "The remaining notes are on the crystal's structure and ground state.", "r²SCAN can give a metal moments that are too large, or that the real one lacks, and can choose the wrong order."], "caution": "The crystal's structure or ground state is in some doubt; see the notes after the results.", "structure": {"cell": {"a": 5.543, "b": 2.795, "c": 11.504}, "sites": [["Cr", "4c", 0.0233, 0.25, 0.0971], ["Cr", "4c", 0.181, 0.25, 0.7269], ["Cr", "4c", 0.3674, 0.25, 0.9303], ["C", "4c", 0.0982, 0.25, 0.294], ["C", "4c", 0.2338, 0.25, 0.5461]], "relaxed_in": "r²SCAN", "starting_structure": "a measured one from the Crystallography Open Database"}, "values": {"has_imaginary_modes": false, "highest_frequency_cm-1": 732, "optical_frequencies_at_gamma_cm-1": [115, 132, 138, 164, 191, 192, 200, 204, 209, 215, 218, 227, 229, 239, 241, 242, 242, 249, 258, 260, 260, 270, 276, 278, 282, 291, 305, 314, 330, 338, 370, 384, 398, 410, 410, 430, 439, 458, 506, 506, 513, 528, 539, 551, 552, 558, 564, 571, 581, 608, 610, 614, 619, 638, 651, 652, 659], "frequencies_at_zone_boundary_cm-1": {"q = (0, 0, 1/2)": [63, 63, 79, 79, 113, 113, 172, 172, 202, 202, 205, 205, 221, 221, 225, 225, 239, 239, 241, 241, 251, 251, 259, 259, 279, 279, 285, 285, 294, 294, 321, 321, 355, 355, 391, 391, 409, 409, 433, 433, 480, 480, 517, 517, 532, 532, 551, 551, 562, 562, 575, 575, 612, 612, 613, 613, 649, 649, 653, 653], "q = (1/2, 0, 0)": [87, 87, 145, 145, 152, 152, 165, 165, 191, 191, 193, 193, 205, 205, 225, 225, 240, 240, 243, 243, 251, 251, 259, 259, 275, 275, 278, 278, 299, 299, 303, 303, 346, 346, 373, 373, 404, 404, 417, 417, 488, 488, 503, 503, 557, 557, 566, 566, 567, 567, 587, 587, 589, 589, 591, 591, 628, 628, 647, 647], "q = (1/2, 0, 1/2)": [102, 102, 136, 136, 159, 159, 175, 175, 178, 178, 179, 179, 221, 221, 226, 226, 227, 227, 233, 233, 255, 255, 272, 272, 275, 275, 278, 278, 284, 284, 309, 309, 348, 348, 374, 374, 407, 407, 414, 414, 494, 494, 498, 498, 557, 557, 566, 566, 572, 572, 582, 582, 588, 588, 590, 590, 633, 633, 644, 644], "q = (0, 1/2, 1/2)": [198, 198, 215, 215, 224, 224, 229, 229, 238, 238, 247, 247, 254, 254, 268, 268, 278, 278, 286, 286, 290, 290, 292, 292, 295, 295, 307, 307, 330, 330, 338, 338, 346, 346, 363, 363, 395, 395, 428, 428, 500, 500, 504, 504, 524, 524, 563, 563, 624, 624, 626, 626, 646, 646, 671, 671, 681, 681, 732, 732], "q = (0, 1/2, 0)": [199, 199, 217, 217, 219, 219, 229, 229, 242, 242, 249, 249, 250, 250, 271, 271, 272, 272, 285, 285, 290, 290, 291, 291, 298, 298, 308, 308, 330, 330, 337, 337, 345, 345, 365, 365, 395, 395, 428, 428, 498, 498, 506, 506, 524, 524, 563, 563, 621, 621, 629, 629, 646, 646, 674, 674, 679, 679, 732, 732], "q = (1/2, 1/2, 0)": [215, 215, 215, 215, 224, 224, 224, 224, 238, 238, 238, 238, 264, 264, 264, 264, 268, 268, 268, 268, 292, 292, 292, 292, 309, 309, 309, 309, 337, 337, 337, 337, 382, 382, 382, 382, 388, 388, 388, 388, 497, 497, 497, 497, 549, 549, 549, 549, 635, 635, 635, 635, 667, 667, 667, 667, 691, 691, 691, 691], "q = (1/2, 1/2, 1/2)": [218, 218, 218, 218, 220, 220, 220, 220, 239, 239, 239, 239, 264, 264, 264, 264, 272, 272, 272, 272, 285, 285, 285, 285, 315, 315, 315, 315, 334, 334, 334, 334, 383, 383, 383, 383, 387, 387, 387, 387, 497, 497, 497, 497, 549, 549, 549, 549, 635, 635, 635, 635, 666, 666, 666, 666, 691, 691, 691, 691]}, "dispersion_cm-1": {"(ζ, 0, 0)": {"ζ = 0": [0, 0, 0, 115, 132, 138, 164, 191, 192, 200, 204, 209, 215, 218, 227, 229, 239, 241, 242, 242, 249, 258, 260, 260, 270, 276, 278, 282, 291, 305, 314, 331, 338, 369, 383, 398, 409, 410, 430, 439, 458, 506, 506, 513, 528, 539, 551, 552, 558, 564, 571, 581, 608, 610, 614, 619, 638, 651, 652, 659], "ζ = 1/4*": [61, 73, 84, 109, 139, 154, 177, 180, 180, 187, 202, 205, 214, 219, 226, 226, 235, 241, 243, 246, 249, 252, 256, 275, 275, 276, 278, 281, 286, 299, 302, 324, 329, 368, 382, 393, 397, 413, 418, 430, 467, 496, 508, 511, 536, 551, 551, 560, 563, 563, 573, 581, 597, 603, 607, 621, 626, 643, 647, 655], "ζ = 1/2": [87, 87, 145, 145, 152, 152, 165, 165, 191, 191, 193, 193, 205, 205, 225, 225, 240, 240, 243, 243, 251, 251, 259, 259, 275, 275, 278, 278, 299, 299, 303, 303, 346, 346, 373, 373, 404, 404, 417, 417, 488, 488, 503, 503, 557, 557, 566, 566, 567, 567, 587, 587, 589, 589, 591, 591, 628, 628, 647, 647]}, "(0, ζ, 0)": {"ζ = 0": [0, 0, 0, 115, 132, 138, 164, 191, 192, 200, 204, 209, 215, 218, 227, 229, 239, 241, 242, 242, 249, 258, 260, 260, 270, 276, 278, 282, 291, 305, 314, 331, 338, 369, 383, 398, 409, 410, 430, 439, 458, 506, 506, 513, 528, 539, 551, 552, 558, 564, 571, 581, 608, 610, 614, 619, 638, 651, 652, 659], "ζ = 1/4": [153, 153, 176, 179, 180, 188, 218, 222, 222, 223, 232, 235, 244, 245, 256, 261, 266, 266, 268, 269, 271, 271, 277, 281, 290, 291, 292, 295, 296, 307, 318, 339, 340, 370, 384, 388, 393, 402, 421, 423, 477, 495, 497, 504, 521, 536, 569, 576, 610, 614, 616, 619, 627, 629, 632, 641, 641, 652, 660, 662], "ζ = 1/2": [199, 199, 217, 217, 219, 219, 229, 229, 242, 242, 249, 249, 250, 250, 271, 271, 272, 272, 285, 285, 290, 290, 291, 291, 298, 298, 308, 308, 330, 330, 337, 337, 345, 345, 365, 365, 395, 395, 428, 428, 498, 498, 506, 506, 524, 524, 563, 563, 621, 621, 629, 629, 646, 646, 674, 674, 679, 679, 732, 732]}, "(0, 0, ζ)": {"ζ = 0": [0, 0, 0, 115, 132, 138, 164, 191, 192, 200, 204, 209, 215, 218, 227, 229, 239, 241, 242, 242, 249, 258, 260, 260, 270, 276, 278, 282, 291, 305, 314, 331, 338, 369, 383, 398, 409, 410, 430, 439, 458, 506, 506, 513, 528, 539, 551, 552, 558, 564, 571, 581, 608, 610, 614, 619, 638, 651, 652, 659], "ζ = 1/4*": [32, 40, 55, 95, 115, 150, 160, 183, 188, 200, 205, 214, 217, 226, 226, 227, 229, 241, 242, 248, 250, 251, 258, 259, 277, 279, 281, 281, 290, 303, 316, 325, 346, 364, 385, 401, 403, 412, 431, 436, 465, 495, 510, 520, 527, 537, 551, 552, 560, 564, 572, 579, 610, 611, 614, 616, 642, 652, 652, 657], "ζ = 1/2": [63, 63, 79, 79, 113, 113, 172, 172, 202, 202, 205, 205, 221, 221, 225, 225, 239, 239, 241, 241, 251, 251, 259, 259, 279, 279, 285, 285, 294, 294, 321, 321, 355, 355, 391, 391, 409, 409, 433, 433, 480, 480, 517, 517, 532, 532, 551, 551, 562, 562, 575, 575, 612, 612, 613, 613, 649, 649, 653, 653]}}, "density_of_states": {"bin_width_cm-1": 40, "percent_of_modes": [0, 0, 1, 2, 6, 12, 16, 13, 5, 7, 5, 1, 6, 5, 4, 9, 7, 1, 0]}, "mean_frequency_cm-1": 379, "mean_frequency_by_element_cm-1": {"Cr": 276, "C": 534}, "debye_temperature_of_the_mean_frequency_K": 728, "widest_gap_cm-1": 19, "branch_groups": [{"branches": 40, "range_cm-1": [0, 439], "kinetic_energy_percent": {"Cr": 87, "C": 13}}, {"branches": 20, "range_cm-1": [458, 732], "kinetic_energy_percent": {"C": 93}}], "zero_point_energy_meV_per_atom": 70.5, "vibrational_free_energy_meV_per_atom": {"50 K": 71, "100 K": 70, "200 K": 64, "298 K": 51, "600 K": -24, "1000 K": -179}, "vibrational_entropy_J_per_K_mol_atoms": {"50 K": 0.3, "100 K": 2.4, "200 K": 9.3, "298 K": 15.9, "600 K": 30.8, "1000 K": 42.9}, "isochoric_heat_capacity_J_per_K_mol_atoms": {"50 K": 1.0, "100 K": 5.9, "200 K": 14.3, "298 K": 18.7, "600 K": 23.1, "1000 K": 24.2}, "isochoric_specific_heat_at_298_K_J_per_g_K": 0.52, "mean_on_site_force_constant_N_per_m": {"Cr": 257, "C": 213}, "rms_displacement_along_one_axis_at_298_K_Å": {"Cr": 0.054, "C": 0.066}, "rms_displacement_along_one_axis_at_0_K_Å": {"Cr": 0.036, "C": 0.054}, "rms_displacement_by_axis_at_298_K_Å": {"Cr": {"a": 0.056, "b": 0.052, "c": 0.053}, "C": {"a": 0.07, "b": 0.057, "c": 0.07}}}, "measured": ["Measured: heat capacity 23.38 cal/(mol K), or 19.56 J/(K·mol of atoms) (293 K).", "Measured: heat capacity 99.33 J/(mol K) (298.15 K).", "Measured: heat capacity 23.53 cal/(mol K) (293 K).", "Measured: standard entropy 85.5 J/(mol K), or 17.1 J/(K·mol of atoms) (298 K, standard value quoted from the literature).", "Measured: standard entropy 85.5 J/(mol K) (298 K, standard value quoted from the literature).", "Measured: standard entropy 85.4 J/(mol K) (orthorhombic, 298 K)."], "ground_state": {"method": "r²SCAN", "program": "dft", "energy_above_hull_meV_per_atom": 0, "magnetic_order": "antiferromagnetic"}, "notes_on_the_results": {"notes": ["The zone's boundary is listed only where a wave doubles the cell. The softest mode there has 87% of its kinetic energy on Cr and 13% on C, and moves the atoms mostly along a.", "The forces are those of its calculated antiferromagnetic order at 0 K.", "The remaining notes are on the crystal's structure and ground state.", "Learned potentials relaxed some other structures of this formula and put them higher, and DFT didn't calculate them, so one may still be lower."]}, "run_times": {"this_property": ["r²SCAN single point, 108 runs (spin-polarised): from 43 s (20 atoms, 256 k-points) to 22 min (80 atoms, 64 k-points) on 16 vCPUs, summing to 9.0 h.", "r²SCAN single point, 7 runs (40 atoms, 128 k-points, spin-polarised): 5.8 to 9.6 min each on 16 vCPUs (AMD EPYC), summing to 58 min.", "phonopy, phonon spectrum and thermal properties from given force constants (20 atoms): 3 s on 4 vCPUs (Intel Xeon).", "phonopy, phonon density of states from given force constants (20 atoms): 2 s on 4 vCPUs (Intel Xeon).", "phonopy, phonon dispersion from given force constants (20 atoms): 1 s on 4 vCPUs (Intel Xeon).", "Together these used 160 vCPU-hours."]}}